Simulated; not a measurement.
{"formula": "La2Ni4PtSb3", "space_group": "P-4m2", "property": "relaxed structure and formation energy", "method": {"name": "r²SCAN", "program": "dft", "known_error": "On compounds other than oxides and halides in our tests, it missed measured formation enthalpies by 0.06 eV per atom and volumes by 1.6% on average. Its competing phases and elements may have used any of our builds. Put on one zero, their energies agreed within 0.13 meV per atom in nine of ten, but about one magnetic run in fifty ended in another state."}, "notes": ["A learned potential took the relaxation's first steps, and DFT finished it. No distortion of lower symmetry was looked for, except any that an order of spins or orbitals brings, so the crystal may be unstable against one.", "The values with spin–orbit coupling rest on a further run, with no atom moved. All the others leave it out.", "The hull is built from a list of measured and predicted phases of these elements, in the same method. Most of those were relaxed by a learned potential and then loosely by DFT, which in a few left the potential's cell as it was.", "In our tests the cohesive energies of 22 transition metals missed by 0.4 eV per atom on average, and a compound carries its elements' errors in proportion.", "The states at the Fermi level are averaged over about 0.1 eV.", "A label such as Ni1 counts that element's sites, in the structure's order.", "The formation energy is relative to double hcp La, ferromagnetic fcc Ni, fcc Pt and rhombohedral Sb.", "Our list of phases has no other structure of this formula, so none was compared."], "structure": {"cell": {"a": 4.387, "c": 10.099}, "sites": [["La", "2g", 0, 0.5, 0.2506], ["Ni", "1a", 0, 0, 0], ["Ni", "1b", 0.5, 0.5, 0], ["Ni", "2g", 0, 0.5, 0.6253], ["Pt", "1c", 0.5, 0.5, 0.5], ["Sb", "1d", 0, 0, 0.5], ["Sb", "2g", 0, 0.5, 0.873]], "relaxed_in": "r²SCAN", "before_relaxation": {"source": "a calculated one from the Alexandria database", "space_group": "P-4m2", "cell": {"a": 4.382, "c": 10.278}, "sites": [["La", "2g", 0, 0.5, 0.2519], ["Ni", "1a", 0, 0, 0], ["Ni", "1b", 0.5, 0.5, 0], ["Ni", "2g", 0, 0.5, 0.6288], ["Pt", "1c", 0.5, 0.5, 0.5], ["Sb", "1d", 0, 0, 0.5], ["Sb", "2g", 0, 0.5, 0.8721]]}}, "values": {"formation_energy_eV_per_atom": -0.722, "energy_above_hull_meV_per_atom": 51, "cohesive_energy_eV_per_atom": 4.7, "band_gap_eV": 0.0, "states_at_fermi_level_per_eV_per_atom": 0.69, "unenhanced_sommerfeld_coefficient_mJ_per_K2_per_mol_of_atoms": 1.62, "density_g_per_cm3": 9.17, "volume_Å3_per_atom": 19.44, "magnetic_order": "none", "formation_energy_with_spin_orbit_eV_per_atom": -0.714, "band_gap_with_spin_orbit_eV": 0.0, "states_at_fermi_level_with_spin_orbit_per_eV_per_atom": 0.7, "dimensions_of_bonding": 3, "is_polar": false, "nearest_neighbours_Å": {"Ni–Sb": 2.5, "Ni–Pt": 2.53, "La–Pt": 3.34}, "neighbours": {"La": "2 Pt at 3.34 Å, 6 Sb at 3.34 Å and 8 Ni at 3.35 Å [1 more Sb at 3.81 Å]", "Ni1 and Ni2": "4 Sb at 2.54 Å, 4 Ni at 3.10 Å and 4 La at 3.35 Å", "Ni3": "3 Sb (1 at 2.50 and 2 at 2.53 Å), 2 Pt at 2.53 Å and 4 La at 3.35 Å", "Pt": "4 Ni at 2.53 Å, 4 Sb at 3.10 Å and 4 La at 3.34 Å [distorted cuboctahedron]", "Sb1": "4 Ni at 2.53 Å, 4 Pt at 3.10 Å and 4 La at 3.34 Å [distorted cuboctahedron]", "Sb2": "5 Ni (1 at 2.50 and 4 at 2.54 Å) and 4 La at 3.34 Å [1 more La at 3.81 Å]"}, "lowest_mixture_of_other_formulas": [{"formula": "LaNi2Sb2", "space_group": "P4/nmm", "share_of_atoms": 0.5, "formation_energy_eV_per_atom": -0.742, "structure_is_by_analogy": true}, {"formula": "LaPtSb", "space_group": "P6_3mc", "share_of_atoms": 0.3, "formation_energy_eV_per_atom": -1.339, "structure_is_by_analogy": true}, {"formula": "Ni", "share_of_atoms": 0.2}], "energy_above_that_mixture_meV_per_atom": 51}, "notes_on_the_results": {"notes": ["No lower state came from starting with parallel or opposed spins."]}, "run_times": {"relaxation_and_ground_state": ["The learned potential PET-OMat, first guess at the structure, which DFT may not use (10 atoms): 8 s on 4 vCPUs (AMD EPYC).", "r²SCAN single point, 11 runs (10 atoms): from 14 s (192 k-points, light settings) to 48 s (192 k-points, spin-polarised, light settings) on 4 vCPUs (AMD EPYC), summing to 5.0 min.", "r²SCAN single point, 2 runs (20 atoms, spin-polarised, light settings): 28 s (98 k-points) and 38 s (96 k-points) on 16 vCPUs (AMD EPYC).", "r²SCAN relaxation (10 atoms, 196 k-points, 5 steps): 37 s on 4 vCPUs (AMD EPYC).", "r²SCAN single point with band energies (10 atoms, 256 k-points, bands at 126 k-points): 18 s on 16 vCPUs (AMD EPYC).", "r²SCAN single point with density of states (10 atoms, 147 k-points, 1,176-point k-mesh for the density of states): 13 s on 16 vCPUs (AMD EPYC).", "r²SCAN+SOC single point with density of states (10 atoms, 147 k-points, 1,176-point k-mesh for the density of states): 47 s on 16 vCPUs (AMD EPYC).", "Together these used 61 vCPU-minutes."]}}